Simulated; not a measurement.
{"step": "SiHF2* → SiF2* + H*", "face": "IrSi(011)", "about": "Part of a network of reactions for the thermal atomic layer deposition of IrSi on itself. The slab was cut from the crystal at rev-vdW-DF2's lattice (a = 5.556, b = 3.295, c = 6.265 Å), and is 7.4 Å thick, with its lowest 50% of atoms held and Si outermost. In rev-vdW-DF2 it had the lowest surface energy, by only 1 to 3%, of 38 endings of 9 low-index faces that aren't polar, each in its smallest cell, at chemical potentials midway between those of the film's equilibria with its two neighbouring solids. In rev-vdW-DF2's tests of this slab with Cl, CO and an adatom, a finer k-mesh than the energies' moved an energy of adsorption by up to 0.03 eV (1.6%), and more held layers by 0.07 eV (4.1%), where the percentages are of those energies' mean size.", "method": "Plane-wave PAW DFT in our DFT code. rev-vdW-DF2 made the structures and vibrations, from starts that learned potentials proposed, and r²SCAN+rVV10, optB88-vdW and RPBE are single points on those structures. optB88-vdW is close kin to rev-vdW-DF2, so their agreement shows little, and RPBE has no dispersion, so it binds large fragments too weakly. A star marks what is adsorbed. Each fragment is alone in its cell on a clean face, where a film that grows is crowded and rough. Energies are electronic, with no zero-point energy unless they say so. The slab is Ir48Si48, with its lowest 48 atoms held, in a cell of 1.57 nm² by 22.5 Å, with a dipole correction. Its k-mesh is 2×2 shifted for structures and 2×2 shifted for energies, which are extrapolated from a Gaussian smearing of 0.2 eV. Each energy had a search for lower electronic states. rev-vdW-DF2's also tested for a magnet, and the other methods have spin only where it found one. Wavenumbers are with the slab held still, so by the reduced mass the stretch of a bond to one of its atoms is too low, by up to about half where that atom is much the lighter. Reactants and products are each at their lowest found, and apart, from runs that aren't among those timed here. Atoms count as bonded within 1.22 times the sum of their covalent radii plus 0.1 Å, and hollows of different stacking aren't told apart.", "search": "The learned potential PET-MAD began 18 scans and 40 guesses with the bonds half made, and refined the lowest, which it also tried at 24 other places. Another learned potential climbed from 32 copies of the lowest tops. A second search began from a low pose of SiHF2* that DFT had relaxed, and DFT also tried pulling that apart. DFT tried 3 of the lowest paths, and a lower one may exist. Moves between sites and conformers are taken to be faster than the step. One calculator jumped between all these structures, which is the likely cause of any warning on its trajectory's energy.", "known_errors": ["Against 15 barriers of small molecules on Ru, Rh, Ir and NiAl, derived from measurements (three are those of functionals that match molecular beams, one of them RPBE), the mean absolute error was 0.41 eV (46% of the mean size) in rev-vdW-DF2, 0.50 (55%) in r²SCAN+rVV10, 0.35 (39%) in optB88-vdW and 0.16 (18%) in RPBE. On average rev-vdW-DF2 put the 7 from the gas 0.56 eV (77%) too low, the 5 splittings on the surface 0.29 eV (31%) too low and the 3 recombinations 0.28 eV (22%) too high. In rev-vdW-DF2, 29 differences between them of over 0.2 eV (0.87 on average) were 58% off, and 86% had the right sign. So rev-vdW-DF2 missed our pass mark (0.2 eV and 25%, with differences under 50% off and 85% right in sign). RPBE met it. Trends between faces are barely tested. No measured case had a halogen, a precursor or a large ligand, or was on Mo or a silicide.", "A random 162 steps were searched again on PET-MAD alone, about three times as hard and from another seed. In rev-vdW-DF2 its top was over 0.1 eV lower (about 14% of a typical barrier) in 24, and that much higher in 11. Only 10 of the lower ones were converged saddles that lead to the products, and those were at most 0.5 eV lower.", "As a test of the program alone, VASP made r²SCAN+rVV10 single points on the same structures for 1099 steps of smaller fragments without spin. Its barriers differed from our DFT code's by a mean 0.004 eV (0.6% of their mean size), and by at most 0.03."], "outcome": "The top is a saddle that was converged on DFT's forces, with a negative curvature along its mode. DFT relaxations from its two sides gave the structures before and after it. Those could stop at 0.05 eV/Å, so either may be a shelf and no true minimum.", "top_above_the_reactants_eV": {"rev-vdW-DF2": 0.45, "r²SCAN+rVV10": 0.45, "optB88-vdW": 0.43, "RPBE": 0.47, "range": "0.04 eV, 9% of their mean size (0.02 eV without RPBE)"}, "reaction_energy_eV": {"rev-vdW-DF2": -0.3, "r²SCAN+rVV10": -0.4, "optB88-vdW": -0.25, "RPBE": -0.24, "range": "0.16 eV, 54% of their mean size (0.15 eV without RPBE)", "signs": "agree"}, "rates": {"about": "By transition-state theory, at kT/h over the highest in free energy of the top and the two sides, with no tunnelling, diffusion or count of equivalent paths. Where two fragments meet, a constant is per site, and is to be multiplied by both coverages. The adsorbate's atoms vibrate harmonically on a rigid slab, with imaginary modes and those under 50 cm⁻¹ raised to that, which understates the entropy of what is loosely bound.", "°C": [200, 300, 400], "forward": {"rev-vdW-DF2_zero_point_change_to_the_top_eV": 0.0, "rev-vdW-DF2_prefactor_over_the_top_at_300_°C_per_s": "2.7e+12", "log10_rate_constant_per_s": {"rev-vdW-DF2": [7.7, 8.5, 9.1], "r²SCAN+rVV10": [7.7, 8.5, 9.1], "optB88-vdW": [7.9, 8.7, 9.2], "RPBE": [7.5, 8.3, 8.9], "range": [0.4, 0.4, 0.3], "range_without_RPBE": [0.2, 0.2, 0.1]}}, "backward": {"rev-vdW-DF2_zero_point_change_to_the_top_eV": -0.01, "rev-vdW-DF2_prefactor_over_the_top_at_300_°C_per_s": "2.0e+12", "log10_rate_constant_per_s": {"rev-vdW-DF2": [4.4, 5.8, 6.8], "r²SCAN+rVV10": [3.4, 5.0, 6.0], "optB88-vdW": [5.1, 6.4, 7.2], "RPBE": [4.9, 6.2, 7.1], "range": [1.7, 1.4, 1.2], "range_without_RPBE": [1.7, 1.4, 1.2]}}}, "in_rev-vdW-DF2": {"apart": {"SiHF2*": "Si to 2 Ir; H to 1 Ir", "SiF2*": "Si to 2 Ir", "H*": "H to 1 Ir"}, "along_the_path": {"before": {"eV_against_the_top_on_the_structures_mesh": -0.04, "parting_Si2–H3_Å": 1.74, "bonded": "Si to 1 Ir and 1 Si; H to 1 Si"}, "top": {"eV_against_the_top_on_the_structures_mesh": 0.0, "parting_Si2–H3_Å": 1.9, "bonded": "Si to 2 Ir and 1 Si; H to 1 Si"}, "after": {"eV_against_the_top_on_the_structures_mesh": -0.72, "parting_Si2–H3_Å": 3.18, "bonded": "Si to 2 Ir; H to 1 Si"}}, "at_the_top": {"bonds_to_the_slab_Å": {"Si2–Ir(s)": [2.27, 2.94], "Si2–Si(s)": [2.64], "H3–Si(s)": [1.6]}, "own_bonds_Å": {"F1–Si2": 1.6, "Si2–H3": 1.9, "Si2–F4": 1.61}, "bader_charge_e": 0.0, "bader_charges_e": {"F1": -0.85, "Si2": 2.37, "H3": -0.66, "F4": -0.85}, "work_function_eV": {"clean": 4.95, "with_it": 5.09}, "d_band_centre_of_the_bonded_atoms_when_clean_eV": -2.1, "largest_move_of_a_slab_atom_Å": 0.21, "wavenumbers_cm-1": "58i 83 120 149 190 216 383 693 770 843 864 1634", "structure_Å": "F1 0.00 0.00 2.62; Si2 -0.12 -1.06 1.43; H3 -1.95 -1.54 1.70; F4 0.26 -2.43 2.17; Ir(s) -0.36 -0.34 -0.70; Ir(s) 1.68 -2.24 -0.57; Si(s) -2.40 -1.50 0.16"}}, "run_times": ["a search for a fragment's poses with the learned potential PET-MAD (100 atoms): 398 s on 16 vCPUs (AMD EPYC).", "a search for a step's saddles with the learned potential PET-MAD, 2 runs (100 atoms): 965 to 1,438 s each on 16 vCPUs (AMD EPYC, Intel Xeon).", "rev-vdW-DF2 search for a saddle and its ends in our DFT code, with the learned potential PET-MAD choosing the steps, 3 runs (100 atoms): 1,153 to 3,894 s each on 16 vCPUs (AMD EPYC, Intel Xeon).", "rev-vdW-DF2 relaxation of a slab in our DFT code (96 atoms): 55 s on 16 vCPUs (AMD EPYC).", "rev-vdW-DF2 single point on a slab in our DFT code, with a search for lower electronic states, 3 runs (96 to 100 atoms): 24 to 1,060 s each on 16 vCPUs (AMD EPYC, Intel Xeon).", "r²SCAN+rVV10 single point on a slab in our DFT code, with a search for lower electronic states, 2 runs (96 to 100 atoms): 99 to 126 s each on 16 vCPUs (AMD EPYC).", "optB88-vdW single point on a slab in our DFT code, with a search for lower electronic states, 2 runs (96 to 100 atoms): 24 to 137 s each on 16 vCPUs (AMD EPYC, Intel Xeon).", "RPBE single point on a slab in our DFT code, with a search for lower electronic states, 2 runs (96 to 100 atoms): 22 to 46 s each on 16 vCPUs (AMD EPYC).", "searches for saddles and their ends with a learned potential, and not DFT (100 atoms): 5 s on one shared H100.", "rev-vdW-DF2 force constants of an adsorbate by finite differences in our DFT code (100 atoms): 1,843 s on 16 vCPUs (Intel Xeon)."]}